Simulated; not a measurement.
{"formula": "NaFe(TeO3)2", "space_group": "Pbca", "property": "electric field gradients and quadrupole couplings", "method": {"name": "r²SCAN+U (U = 2.5 eV on Fe)", "program": "dft", "known_error": "In our tests on 74 crystals, none a known magnet or with a U, 83 quadrupole couplings lay typically 10% from the measured ones, but small ones can be far off, and in four salts with nearly degenerate d orbitals Fe's Mössbauer splittings were mostly 1.6 to 3 times too large."}, "notes": ["The gradients are for atoms at rest. Vzz is the tensor's principal value of largest size. A coupling is the size of eQVzz/h, for the isotope's tabulated quadrupole moment Q (Stone, IAEA, INDC(NDS)-0833, 2021). A site's number counts its element's sites in the structure's order.", "Spin–orbit coupling is left out, which can move the gradients at and beside Te. In our tests it moved some heavy elements' by next to nothing, and Bi's in Bi₂Se₃ by over half.", "The gradients are those of the magnetic state, whose order, uneven filling of the orbitals or slight distortion can give a site a gradient or an asymmetry that the structure's symmetry forbids. Where it makes a site's atoms differ, the largest is given. An NQR line leaves out the hyperfine field of that order, which would split it.", "The remaining notes are on the crystal's structure and ground state.", "In our tests on oxides, the gap in r²SCAN with a U missed measured ones by 0.5 eV on average, and was about as often too wide as too narrow.", "r²SCAN+U can choose the wrong magnetic order, or give one to a crystal that really has none."], "caution": "Some of these results are doubtful; see the notes after them.", "values": {"sites": {"Na": {"Vzz_1e21_V_per_m2": 1.12, "asymmetry": 0.81, "Vzz_axis": "at 90° to its shortest bond (to O)", "isotope": "23Na", "quadrupole_coupling_size_MHz": 2.83, "highest_NQR_line_MHz": 1.56}, "Fe": {"Vzz_1e21_V_per_m2": -2.83, "asymmetry": 0.49}, "Te1": {"Vzz_1e21_V_per_m2": -44.2, "asymmetry": 0.2}, "Te2": {"Vzz_1e21_V_per_m2": -46.3, "asymmetry": 0.32}, "O1": {"Vzz_1e21_V_per_m2": 11.4, "asymmetry": 0.41, "isotope": "17O", "quadrupole_coupling_size_MHz": 7.08, "highest_NQR_line_MHz": 2.06}, "O2": {"Vzz_1e21_V_per_m2": 10.9, "asymmetry": 0.1, "isotope": "17O", "quadrupole_coupling_size_MHz": 6.77, "highest_NQR_line_MHz": 2.03}, "O3": {"Vzz_1e21_V_per_m2": 9.73, "asymmetry": 0.3, "isotope": "17O", "quadrupole_coupling_size_MHz": 6.02, "highest_NQR_line_MHz": 1.78}, "O4": {"Vzz_1e21_V_per_m2": 8.8, "asymmetry": 0.45, "isotope": "17O", "quadrupole_coupling_size_MHz": 5.44, "highest_NQR_line_MHz": 1.58}, "O5": {"Vzz_1e21_V_per_m2": 10.2, "asymmetry": 0.46, "isotope": "17O", "quadrupole_coupling_size_MHz": 6.32, "highest_NQR_line_MHz": 1.82}, "O6": {"Vzz_1e21_V_per_m2": 11.0, "asymmetry": 0.18, "isotope": "17O", "quadrupole_coupling_size_MHz": 6.81, "highest_NQR_line_MHz": 2.03}}}, "structure": {"cell": {"a": 7.862, "b": 13.472, "c": 10.488}, "sites": [["Na", "8c", 0.167, 0.1397, 0.2415], ["Fe", "8c", 0.1956, 0.0204, 0.5001], ["Te", "8c", 0.0475, 0.0763, 0.7868], ["Te", "8c", 0.0813, 0.7338, 0.9925], ["O", "8c", 0.0021, 0.5117, 0.8707], ["O", "8c", 0.0682, 0.7333, 0.8156], ["O", "8c", 0.1247, 0.1642, 0.4683], ["O", "8c", 0.1302, 0.54, 0.3701], ["O", "8c", 0.1794, 0.5512, 0.658], ["O", "8c", 0.2361, 0.6281, 0.022]], "relaxed_in": "r²SCAN+U (U = 2.5 eV on Fe)", "starting_structure": "a measured one from the Crystallography Open Database"}, "ground_state": {"method": "r²SCAN+U", "program": "dft", "energy_above_hull_meV_per_atom": 0, "magnetic_order": "antiferromagnetic"}, "notes_on_the_results": {"notes": ["Where the asymmetry is near 1, Vzz's sign and axis say little."]}, "run_times": {"this_property": ["r²SCAN+U single point with electric field gradients (80 atoms, 54 k-points, spin-polarised): 10 min on 16 vCPUs (Intel Xeon)."]}}